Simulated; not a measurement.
{"formula": "Pd2B", "space_group": "Pnnm", "property": "Seebeck coefficient against doping and temperature", "of": {"carriers": "electrons"}, "method": {"name": "Boltzmann equation at a constant relaxation time, on r²SCAN's bands with spin–orbit coupling", "program": "The DFT code and BoltzTraP2 26.3.1", "known_error": "In our tests on six undoped semimetals at 300 K, it had the wrong sign in four, and missed the measured coefficients by 9 to 177 μV/K. In later tests with the DFT code on ScAs and WSi₂, whose bands overlap by over 1 eV, it had the right signs, and missed their small coefficients by up to 7 μV/K. Our only test on a doped crystal whose bands overlap by over 0.1 eV in r²SCAN was Cu₃SbSe₄, which is really a semiconductor, and there it missed measured coefficients by up to 340 μV/K."}, "notes": ["Each mass is that of one parabolic band with as many electrons and the same conductivity or Seebeck coefficient. Those are of the electrons alone, and count the undoped crystal's own among them. The Seebeck mass is null where no such band was found.", "The values without an axis are for grains of all orientations side by side.", "While one sign of carrier conducts, the coefficient depends on how the relaxation time changes with energy, and not on its length. The second set of values has scattering in proportion to the density of states, which in doped crystals missed measurements by more, nearly always falling short, and sometimes had the wrong sign. Among undoped semimetals it had the measured sign in CoSi, NbP, NbAs, TaAs and ScAs, but on r²SCAN's bands not in Fe₂VAl.", "Doping only moves the Fermi level in the static crystal's bands, which is crude at 10²¹ per cm³. Phonon drag and polarons are left out, and whether the crystal can be so doped or so heated isn't calculated."], "caution": "Some of these results are doubtful; see the notes after them.", "structure": {"cell": {"a": 4.701, "b": 5.147, "c": 3.145}, "sites": [["Pd", "4g", 0.2547, 0.3437, 0], ["B", "2a", 0, 0, 0]], "relaxed_in": "r²SCAN", "starting_structure": "a measured one from the Crystallography Open Database"}, "values": {"seebeck_coefficient_microvolt_per_K": null}, "ground_state": {"method": "r²SCAN", "program": "dft", "energy_above_hull_meV_per_atom": 0, "magnetic_order": "none"}, "notes_on_the_results": {"notes": ["The interpolation puts a band edge 102 meV beyond every calculated level, which is more than our check allows. So the figures are only a guide, and aren't counted as this crystal's values.", "The undoped crystal's own electrons and holes change the coefficient by 10 μV/K or more up to 10²¹ per cm³ at 300 K, up to 10²¹ at 600 K and up to 10²¹ at 900 K, and the second set's often at heavier doping and lower temperature too. Those values, of which some even have their sign reversed, hang on the overlap, and on giving electrons and holes the same relaxation time. r²SCAN can close a real gap.", "The bands have an overlap of 3.24 eV, against an overlap of 3.18 eV without spin–orbit coupling. A narrow gap or an overlap can change much with the method, and these results with it.", "Within 0.3 eV of their bottom, the conduction bands have minima at the zone-boundary point k = (0.5, 0.5, 0) (one valley). Here k is in the reciprocal axes of the conventional cell. Valleys with a barrier of under 15 meV between them count as one.", "BoltzTraP2 interpolated the bands from 602 k-points that symmetry leaves distinct, and misses further points in and around the overlap by about 11 meV.", "If the real crystal has a gap, even HSE06 may leave it too narrow or closed, since the structure was relaxed without one, which can move the bonds that set it.", "The undoped values hang on the overlap, and the coefficient above all on the assumption that electrons and holes have the same relaxation time.", "No doping that was calculated gives the coefficient the carriers' own sign, so they have no power factor."]}, "run_times": {"this_property": ["r²SCAN+SOC single point with band energies, 3 runs (6 atoms, 700 k-points): from 13 s (bands at 100 k-points) to 19 s (bands at 246 k-points) on 16 vCPUs (AMD EPYC), summing to 45 s.", "BoltzTraP2, band interpolation and Boltzmann transport (6 atoms, 16 bands, 602 irreducible k-points): 14 s on 4 vCPUs (Intel Xeon).", "BoltzTraP2, band interpolation and search for valleys (6 atoms, 16 bands, 602 irreducible k-points): 6 s on 4 vCPUs (Intel Xeon).", "Together these used 13 vCPU-minutes."]}}